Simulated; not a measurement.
{"formula": "Sr2Si", "space_group": "Fm-3m", "property": "orbital make-up of the electronic states", "method": {"name": "r²SCAN, with Löwdin's projections of the states", "program": "our DFT code", "known_error": "In our tests on 61 crystals, our DFT code and VASP agreed within 0.05 eV on a centre and 1 point on a share nine times in ten, but another choice of orbitals often changes a share by 10 to 60% of itself, and typically moves a centre by 0.1 eV, or by 0.3 for an early metal's d and 0.7 for a metal's p."}, "notes": ["Our DFT code projects the states on free atoms' orbitals, made orthogonal by Löwdin's method, and our own script averages over energy, so counts and shares are approximate.", "A shell's centre is the mean energy of the middle 80% of its filled states, over all its element's atoms, and its marks are the means around their 10% and 90% points. Its count includes its share of the bonds, so a formally empty shell has one too.", "Energies are from the valence-band top, and states are counted down to −17 eV. A shell may have gaps between its marks, so its centre is a mean and needn't be a level. Weight in a distant band can pull a mark far out, and the centre too.", "The shares of the highest filled and the lowest empty state are means over any states that are degenerate with them. Those within 0.3 eV can differ, since a flatter band nearby can outweigh that state.", "The rest of the states lies in shells that aren't named, such as most elements' outer s, or in no orbital, as between the atoms. Most metals' empty p shells aren't projected on, so their neighbours' counts and shares take in part of that weight.", "The empty d shell of Sr is projected on for the shares, and not for the counts.", "The d shell of Sr is wide enough to take in part of the neighbours' states, so its weight in the filled states can be too high."], "values": {"filled_shells": {"Si 3p": {"electrons_per_atom": 4.5, "centre_eV": -0.63, "lower_mark_eV": -1.5, "upper_mark_eV": -0.1}}, "shares_within_0.3_eV_of_the_valence_band_top_percent": {"Si 3p": 72, "Sr 4d": 23, "the rest": 5}, "shares_within_0.3_eV_of_the_conduction_band_bottom_percent": {"Sr 4d": 80, "Si 3p": 3, "the rest": 17}, "shares_of_the_highest_filled_state_percent": {"Si 3p": 88, "Sr 4d": 6, "the rest": 6}, "shares_of_the_lowest_empty_state_percent": {"Sr 4d": 69, "the rest": 31}}, "structure": {"cell": {"a": 7.629}, "sites": [["Sr", "8c", 0.25, 0.25, 0.25], ["Si", "4a", 0, 0, 0]], "relaxed_in": "r²SCAN", "starting_structure": "a calculated one from the Alexandria database"}, "ground_state": {"method": "r²SCAN", "program": "our DFT code", "energy_above_hull_meV_per_atom": 6, "magnetic_order": "none"}, "notes_on_the_results": {"notes": ["The remaining notes are on the crystal's structure and ground state.", "The crystal lies 6 meV per atom above another structure of this formula, a measured one (COD 1520913) in space group Pnma.", "At its size, the gap in r²SCAN is typically 20 to 40% too narrow, by our tests, and can be under half the real one."]}, "run_times": {"this_property": ["Our DFT code, r²SCAN single point with density of states, 2 runs (3 atoms, 7×7×7 k-mesh, 13×13×13 k-mesh for the density of states): 6 to 7 s each on 4 vCPUs (AMD EPYC).", "Of these, the runs added for the analysis of the shells (methods run: r²SCAN) used 24 vCPU-seconds.", "Of these, the runs added for the analysis of the band edges (methods run: r²SCAN) used 28 vCPU-seconds.", "A calculation may also rest on runs that weren't added for it."]}}